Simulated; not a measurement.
{"formula": "LaTi2Al20", "space_group": "Fd-3m", "property": "a calculation that gave no result", "of": {"calculation": "the Boltzmann equation for a metal", "settings": {"spin-orbit": false, "functional": "r2SCAN"}}, "method": {"name": "An attempt at harmonic phonons and their coupling to the electrons by linear response in r²SCAN, without spin–orbit coupling, and then at the Boltzmann equation", "program": "dft"}, "structure": {"origin_choice": 2, "cell": {"a": 14.653}, "sites": [["La", "8a", 0.125, 0.125, 0.125], ["Ti", "16d", 0.5, 0.5, 0.5], ["Al", "16c", 0, 0, 0], ["Al", "48f", 0.4873, 0.125, 0.125], ["Al", "96g", 0.0589, 0.0589, 0.3262]], "relaxed_in": "r²SCAN", "starting_structure": "a measured one from the Crystallography Open Database"}, "ground_state": {"method": "r²SCAN", "program": "dft", "energy_above_hull_meV_per_atom": 0, "magnetic_order": "none"}, "notes_on_the_results": {"notes": ["No value is given. The calculation needed more memory than a run is given here."]}, "run_times": {"this_calculation": ["r²SCAN single point (46 atoms, 16 k-points): 14 s on 4 vCPUs (Intel Xeon).", "r²SCAN single point (46 atoms, 5×5×5 k-mesh): 9 s on 16 vCPUs (Intel Xeon).", "r²SCAN relaxation (46 atoms, 4×4×4 k-mesh, 2 steps): 14 s on 16 vCPUs (Intel Xeon).", "r²SCAN DFPT electron–phonon coupling with its ground state, Boltzmann resistivity and Eliashberg equations, out of memory (46 atoms, 32 k-points, 4-point q-mesh): 75 min on 60 vCPUs (Intel Xeon).", "Together these used 75 vCPU-hours."]}}